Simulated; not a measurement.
{"formula": "Na4SiO4", "space_group": "P-1", "property": "dielectric response", "method": {"name": "r²SCAN perturbation theory, at 0 K", "program": "dft", "known_error": "In our tests against measurements, in r²SCAN, electronic permittivities of main-group and closed-shell compounds were typically 4% too high (65 crystals), and static ones under 20 were 4% off (85, mostly measured at room temperature)."}, "notes": ["The indices and the reflectance, at normal incidence, hold well below the gap and above the vibrations, and the polarisability is by Clausius and Mossotti's relation. A single permittivity is a mean over directions, and the single index and the reflectance follow from the mean electronic permittivity. The principal indices are listed lowest first, and the birefringence is their spread.", "Tensors have x along a and y in the plane of a and b, and a Born tensor is that of the atom at its site's listed position, with a row for each direction of the field. An element's sites are numbered in the structure's order.", "The listed frequencies are harmonic, at Γ and transverse, with each degenerate set given once. Stability away from Γ wasn't calculated.", "The remaining notes are on the crystal's structure and ground state.", "The gap in r²SCAN is typically 20 to 30% too narrow, by our tests."], "values": {"static_permittivity": 6.22, "electronic_permittivity": 2.39, "ionic_permittivity": 3.83, "refractive_index": 1.55, "principal_refractive_indices": [1.542, 1.546, 1.55], "birefringence": 0.008, "reflectance_below_the_gap": 0.046, "electronic_polarisability_Å3_per_formula_unit": 8.58, "static_permittivity_tensor": [[6.64, -0.65, -0.03], [-0.65, 6.29, 0.14], [-0.03, 0.14, 5.72]], "electronic_permittivity_tensor": [[2.4, -0.01, 0], [-0.01, 2.38, 0], [0, 0, 2.39]], "born_charges_e": [{"site": "Na1", "mean": 1.02, "tensor": [[0.94, 0.01, 0.01], [0.01, 1.12, 0.04], [-0.01, 0.05, 1.0]]}, {"site": "Na2", "mean": 1.04, "tensor": [[1.03, -0.07, 0], [-0.06, 1.07, 0], [-0.02, -0.02, 1.01]]}, {"site": "Na3", "mean": 1.0, "tensor": [[1.02, 0.04, -0.01], [0.03, 1.0, -0.01], [0.02, 0.01, 0.99]]}, {"site": "Na4", "mean": 0.99, "tensor": [[1.1, 0.01, 0], [0.01, 0.84, -0.03], [-0.01, -0.02, 1.03]]}, {"site": "Si", "mean": 2.57, "tensor": [[2.61, -0.02, 0.09], [-0.01, 2.52, 0.02], [0.08, -0.01, 2.59]]}, {"site": "O1", "mean": -1.67, "tensor": [[-1.43, 0.18, -0.18], [0.24, -1.95, 0.35], [-0.16, 0.32, -1.61]]}, {"site": "O2", "mean": -1.64, "tensor": [[-1.95, -0.4, 0.16], [-0.39, -1.54, 0.12], [0.22, 0.14, -1.44]]}, {"site": "O3", "mean": -1.66, "tensor": [[-1.68, -0.07, -0.36], [-0.1, -1.41, -0.17], [-0.41, -0.15, -1.9]]}, {"site": "O4", "mean": -1.65, "tensor": [[-1.63, 0.31, 0.3], [0.27, -1.64, -0.33], [0.27, -0.31, -1.67]]}], "infrared_active_frequencies_cm-1": [124, 137, 150, 164, 190, 203, 210, 230, 232, 246, 260, 278, 285, 292, 306, 403, 424, 493, 504, 514, 807, 844, 855, 903], "permittivity_that_each_adds": [0.64, 0.07, 0.11, 0.28, 0.06, 0.31, 0.19, 0.28, 0.1, 0.2, 0.2, 0.05, 0.13, 0.39, 0.28, 0.0, 0.0, 0.06, 0.05, 0.07, 0.0, 0.13, 0.13, 0.12], "other_optical_frequencies_cm-1": [85, 119, 148, 151, 163, 174, 185, 192, 214, 222, 236, 239, 256, 275, 278, 294, 297, 318, 397, 413, 505, 509, 532, 806, 851, 878, 940], "highest_polar_longitudinal_frequency_cm-1": 976}, "measured": ["Measured: refractive index 1.536 (at 589 nm).", "Measured: refractive index 1.53 (anisotropic crystal)."], "structure": {"cell": {"a": 5.554, "b": 5.561, "c": 8.387, "alpha": 71.81, "beta": 80.85, "gamma": 67.52}, "sites": [["Na", "2i", 0.2315, 0.4825, 0.0622], ["Na", "2i", 0.2362, 0.597, 0.67], ["Na", "2i", 0.2566, 0.2357, 0.4814], ["Na", "2i", 0.2665, 0.0457, 0.8901], ["Si", "2i", 0.2242, 0.843, 0.252], ["O", "2i", 0.0419, 0.15, 0.1479], ["O", "2i", 0.0414, 0.6534, 0.3061], ["O", "2i", 0.3537, 0.8466, 0.4129], ["O", "2i", 0.4638, 0.7089, 0.1255]], "relaxed_in": "r²SCAN", "starting_structure": "a calculated one from the Materials Project"}, "ground_state": {"method": "r²SCAN", "program": "dft", "energy_above_hull_meV_per_atom": 0, "magnetic_order": "none"}, "notes_on_the_results": {"notes": ["Of the 3.83 that the ions add to the mean permittivity, 0.64 comes from the vibration at 124 cm⁻¹ (kinetic energy 70% Na and 28% O) and 0.39 from that at 292 cm⁻¹ (57% Na and 35% O). The polar vibrations' mean frequency, weighted by what each adds and taken over inverse squares, is 198 cm⁻¹.", "The lowest optical vibration's kinetic energy is 73% Na and 27% O, and the highest one's 54% O and 46% Si.", "The structure's symmetry forbids piezoelectricity."]}, "run_times": {"this_property": ["r²SCAN DFPT Γ-point phonons, permittivity and Born charges with their ground state (18 atoms, 48 k-points, further k-points of its own for the field's response): 5 s on one H100 GPU."]}}